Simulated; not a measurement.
{"formula": "RbV3O6(SeO3)2", "space_group": "P6_3", "property": "relaxed structure and formation energy", "method": {"name": "r²SCAN", "program": "dft", "known_error": "On oxides and halides in our tests, it missed measured formation enthalpies by 0.07 eV per atom and volumes by 1% on average. Its competing phases and elements may have used one too. Put on one zero, their energies agreed within 0.13 meV per atom in nine of ten, but about one magnetic run in fifty ended in another state."}, "notes": ["The hull is built from a list of measured and predicted phases of these elements, in the same method. Most of those were relaxed by a learned potential and then loosely by DFT, which in a few left the potential's cell as it was.", "In our tests the cohesive energies of 22 transition metals missed by 0.4 eV per atom on average, and a compound carries its elements' errors in proportion.", "A label such as Se1 counts that element's sites, in the structure's order.", "The formation energy is relative to bcc Rb, bcc V, trigonal Se and O₂ molecules.", "Our list of phases has no other structure of this formula, so none was compared.", "In a chromate or an alkali metal's vanadate, the gap in r²SCAN can be too wide, as four were by 15 to 23% in our tests."], "structure": {"cell": {"a": 7.095, "c": 11.555}, "sites": [["Rb", "2b", "1/3", "2/3", 0.0123], ["V", "6c", 0.122, 0.3334, 0.6868], ["Se", "2a", 0, 0, 0.4075], ["Se", "2b", "1/3", "2/3", 0.4622], ["O", "6c", 0.0811, 0.5386, 0.7129], ["O", "6c", 0.1183, 0.8668, 0.8434], ["O", "6c", 0.1228, 0.8705, 0.1547], ["O", "6c", 0.199, 0.7832, 0.525]], "relaxed_in": "r²SCAN", "before_relaxation": {"source": "a measured one from the Crystallography Open Database", "space_group": "P6_3", "cell": {"a": 7.136, "c": 11.469}, "sites": [["Rb", "2b", "1/3", "2/3", 0], ["V", "6c", 0.1203, 0.3331, 0.6865], ["Se", "2a", 0, 0, 0.4083], ["Se", "2b", "1/3", "2/3", 0.4611], ["O", "6c", 0.0794, 0.536, 0.7154], ["O", "6c", 0.1145, 0.8656, 0.8446], ["O", "6c", 0.1213, 0.8668, 0.1532], ["O", "6c", 0.1984, 0.7791, 0.525]]}}, "values": {"formation_energy_eV_per_atom": -1.949, "energy_above_hull_meV_per_atom": 0, "cohesive_energy_eV_per_atom": 4.94, "band_gap_eV": 2.83, "gap_is_direct": false, "least_direct_gap_eV": 2.88, "density_g_per_cm3": 3.88, "volume_Å3_per_atom": 13.99, "magnetic_order": "none", "dimensions_of_bonding": 3, "is_polar": true, "nearest_neighbours_Å": {"V–O": 1.65, "Se–O": 1.71, "Rb–O": 3.03}, "neighbours": {"Rb": "15 O at 3.03 to 3.65 Å [3 more O at 3.79 Å]", "V": "6 O (2 at 1.65 and 4 at 1.91 to 2.15 Å, the nearest two 104° apart) [VO₆ octahedron, uneven bonds, angles 77 to 104°]", "Se1 and Se2": "3 O at 1.71 Å [SeO₃ trigonal pyramid]", "O1": "2 V at 1.65 and 2.13 Å (144° apart) and 1 Rb at 3.44 Å", "O2": "1 Se at 1.71 Å, 1 V at 1.91 Å (Se–O–V 130°) and 1 Rb at 3.21 Å", "O3": "2 V at 1.65 and 2.15 Å (141° apart) and 1 Rb at 3.03 Å", "O4": "1 Se at 1.71 Å, 1 V at 1.97 Å (Se–O–V 129°) and 2 Rb at 3.52 and 3.65 Å"}, "shortest_distances_of_other_pairs_Å": {"V–V": 3.59, "Rb–V": 3.81}, "lowest_mixture_of_other_formulas": [{"formula": "V2O3(SeO3)2", "space_group": "P2_1/c", "share_of_atoms": 0.481, "formation_energy_eV_per_atom": -1.676, "structure_is_from": "the Materials Project"}, {"formula": "RbVO2(SeO3)", "space_group": "P2_1", "share_of_atoms": 0.296, "formation_energy_eV_per_atom": -1.887, "structure_is_from": "the Materials Project"}, {"formula": "RbV3O8", "space_group": "P2_1/m", "share_of_atoms": 0.222, "formation_energy_eV_per_atom": -2.53, "structure_is_from": "the Materials Project"}], "energy_above_that_mixture_meV_per_atom": -21}, "measured": ["Measured at an unlisted temperature: a = 7.136 Å and c = 11.469 Å (Chang et al., Chemistry of Materials, 2009; COD 4001015). The relaxed volume is 0.4% smaller. In the measured cell, the relaxed fractional coordinates put every atom within 0.14 Å of its measured place.", "Measured: volume 14.05 Å³/atom (293 K, diffraction)."], "notes_on_the_results": {"notes": ["DFT reaches this structure both by itself and after a learned potential has taken the relaxation's first steps. No distortion of lower symmetry was looked for, except any that an order of spins or orbitals brings, so the crystal may be unstable against one.", "Through its 6 O, V shares corners with 4 V (V–O–V 141 to 144°) and 2 Se. Through its 3 O, each Se shares corners with 3 V. That count leaves out Rb.", "The relaxed crystal is itself among the listed phases, one from the Materials Project, and the Materials Project or the COD lists a sample in its space group.", "No moments survive from a start with parallel spins.", "The band gap is indirect, from H to A. The least direct gap lies at M."]}, "run_times": {"relaxation_and_ground_state": ["The learned potential PET-OMat, first guess at the structure, which DFT may not use (36 atoms): 17 s on 4 vCPUs (AMD EPYC).", "r²SCAN single point, 3 runs (36 atoms): from 20 s (32 k-points, spin-polarised) to 21 s (108 k-points) on 16 vCPUs (AMD EPYC), summing to 62 s.", "r²SCAN relaxation, 2 runs (36 atoms): 17 s (18 k-points, 5 steps) and 31 s (32 k-points, 10 steps) on 16 vCPUs (AMD EPYC).", "r²SCAN single point with band energies, 2 runs (36 atoms, 32 k-points): 19 s (bands at 21 k-points) and 27 s (bands at 25 k-points) on 16 vCPUs (AMD EPYC).", "Together these used 43 vCPU-minutes."]}}